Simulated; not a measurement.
{"material": "Fm-3m Co₂FeSi(111) on P6₃/mmc Ta₂GaC(0001)", "family": "joints between two conductors", "design": {"substrate": "Ta2GaC", "film": "Co2FeSi", "fit": 1}, "method": "One abrupt interface between two stoichiometric slabs in vacuum, at 0 K, with the film strained to the substrate. Indices are on the axes of each space group's standard setting. Each crystal was relaxed beforehand in r²SCAN+rVV10 in VASP. The learned potential PET-MAD ranked its faces and endings, and with D3 chose the arrangement, and but for magnetic metals and some other magnets set the film's thinning and inner displacements and each slab's far face, which DFT holds as they are. r²SCAN+rVV10 in our DFT code (PAW, 480 eV, dipole correction) relaxed up to 6 Å on each side of the interface, and the same atoms of each slab alone, for up to three pairs of endings. The values are those of the pair with the highest work of separation less the cost of its two cuts, which is the potential's less what the bare slabs gain in DFT.", "check_against_measurements": {"summary": "The works were compared with published values for 30 pairs. The 6 pairs of solid elements, whose values rest on estimated surface energies, were 0.27 J/m² off (root mean square), but the 24 of a metal on a carbide, nitride or boride, mostly measured as liquid drops and then raised by 28% (the median by which the solid metals' calculated surface energies exceed their liquids' measured surface tensions), were 1.3 J/m² too high on average, and their differences hardly beat predicting none (1.15 against 1.26 J/m²). The work functions of 41 faces, nearly all of elements, were 0.31 eV off, and 0.11 eV too low on average. Works between other compounds, and the distance, are unchecked. About a fifth of the library was added after this comparison: most of its magnets, ordered alloys and semimetals, every crystal of over 24 atoms, and those with Pr, Nd or a noble gas.", "properties": {"work of separation": {"bar": "missed, with an error in a change of 1.18 J/m², against a bar of 0.45 and 1.44 for predicting no change", "least_change_taken_as_resolved": "1.45 J/m²"}, "contact potential": {"bar": "missed, with an error in a change of 0.41 eV, against a bar of 0.30 and 0.82 for predicting no change", "least_change_taken_as_resolved": "0.45 eV"}}}, "warnings": ["r²SCAN often makes a magnetic metal's moments too large, as it may Co₂FeSi's.", "Nothing tests how far the two crystals would react in time, or whether this interface could be grown. Other faces, endings or oxygen contents can give very different values."], "caution": "Some of these results are doubtful; see the notes after them.", "substrate": {"formula": "Ta2GaC", "space_group": "P6_3/mmc", "lattice_lengths_A": [3.097, 3.097, 13.534], "face": "(0001)", "cells_in_the_ending": 1, "outer_planes_before_relaxing": "Ta, C at 1.2 Å, Ta at 2.5 Å", "on_the_relaxed_bare_face": "each element's outermost atom lies at a depth of 0.0 Å for Ta, 1.2 Å for C and 4.6 Å for Ga", "bare_work_function_eV": 5.06}, "film": {"formula": "Co2FeSi", "space_group": "Fm-3m", "lattice_lengths_A": [5.587, 5.587, 5.587], "face": "(111)", "cells_in_the_ending": 1, "outer_planes_before_relaxing": "Co, Fe at 0.8 Å, Co at 1.6 Å, Si at 2.4 Å", "on_the_relaxed_bare_face": "each element's outermost atom lies at a depth of 0.0 Å for Co, 0.7 Å for Fe and 2.3 Å for Si", "note": "The lattice lengths are the unstrained crystal's, and the bare levels the strained film's.", "bare_work_function_eV": 4.38}, "fit": "4 cells of Co₂FeSi(111) on 7 of Ta₂GaC(0001), with [1-10] along [5-4-10], in 58.1 Å² and 120 atoms; the film is strained by +3.7% and +3.7% in the plane and −4.0% along its normal", "values": {"work_of_separation_J_per_m2": 5.19, "shortest_distance_across_A": 2.33, "contact_potential_eV": -0.69}, "standard_errors": {"work_of_separation_J_per_m2": 0.55, "contact_potential_eV": 0.18, "shortest_distance_across_A": 0.02}, "definitions": {"work_of_separation_J_per_m2": "The energy to part the interface into two relaxed slabs, with the film still strained.", "shortest_distance_across_A": "The shortest distance between an atom of the substrate and one of the film.", "contact_potential_eV": "The film's work function less the substrate's, on the bare faces that join.", "standard_errors": "Rough allowances for tied endings, a field in a slab, charge in r²SCAN's bands or a semimetal's gap on the k-mesh. They aren't statistical, and leave out the method's own error."}, "search": ["the learned potential PET-MAD, with D3's dispersion, relaxed 96 placings of 6 pairs of endings, and has a work of separation of 5.26 J/m² for this one", "Ta₂GaC ends, before relaxing and in one cell of its face, in Ta, C at 1.2 Å, Ta at 2.5 Å", "Co₂FeSi ends, before relaxing and in one cell of its face, in Co, Fe at 0.8 Å, Co at 1.6 Å, Si at 2.4 Å", "the potential has no spin, and was given Ni in place of Co and Cr in place of Fe", "in the search, magnetic Co₂FeSi kept its bulk's structure throughout"], "other_endings": ["in the same DFT with Co₂FeSi ending in Si, Co at 0.8 Å, Fe at 1.6 Å, Co at 2.4 Å, which ranks 0.51 J/m² behind: contact potential +0.09 eV and work of separation 4.45 J/m², with a bare work function of 5.15 eV for Co₂FeSi and Si–Ta nearest across (its joined cell's furthest atom, of Si, moved 0.31 Å)", "in the same DFT with Co₂FeSi ending in Fe, Co at 0.8 Å, Si at 1.6 Å, Co at 2.4 Å, which ranks 0.96 J/m² behind: contact potential −1.04 eV and work of separation 4.10 J/m², with a bare work function of 4.02 eV for Co₂FeSi and Fe–Ta nearest across (its joined cell's furthest atom, of Si, moved 0.26 Å)", "another pair of endings ties with the first, in this ranking or in the potential's alone, so its values could have come first"], "bonding": "shortest distance across 2.33 Å (Co–Ta, the film's atom first); contacts within 1.17 times their covalent radii and 0.7 Å of both atoms' shortest: Co–Ta 22.4 per nm² at 2.33–3.06 Å, Fe–Ta 15.5 per nm² at 2.67–3.27 Å", "magnetism": ["bulk Co₂FeSi is ferromagnetic, with 1.5 µB on Co and 3.1 µB on Fe and 6.0 µB for each formula unit, which came lowest from 10 collinear starts in VASP's r²SCAN before it was relaxed, by 186 meV for each magnetic atom; longer and non-collinear orders weren't tried, and the real crystal's may differ", "in our DFT code's spheres, which differ from VASP's, its magnetic atoms nearest the interface have 2.9 to 3.1 µB on Fe and 1.1 to 1.3 µB on Co, against 3.0 µB on Fe and 1.8 µB on Co at the bare face; inside the slab they have 3.0 µB on Fe and 1.5 µB on Co", "with spins started as in the bulk, the joined cell has 90.4 µB, and its parts 92.6"], "moments_of_the_structures_atoms_bohr_magnetons": [0.1, 0.03, 0.01, 0.01, 0.0, -0.0, -0.0, -0.02, 0.1, 0.03, 0.01, 0.01, 0.0, -0.01, -0.01, -0.03, 0.11, 0.03, 0.01, 0.01, 0.0, -0.01, -0.0, -0.03, 0.1, 0.03, 0.01, 0.01, 0.0, -0.0, -0.0, -0.03, 0.11, 0.03, 0.01, 0.01, 0.0, -0.0, -0.01, -0.02, 0.11, 0.03, 0.01, 0.01, 0.0, -0.01, -0.0, -0.02, 0.11, 0.03, 0.01, 0.01, 0.0, -0.01, -0.01, 0.02, -0.06, 1.19, 3.01, 1.42, -0.02, 1.49, 3.05, 1.46, -0.01, 1.45, 3.06, 1.44, -0.02, 1.61, 2.88, 1.27, -0.06, 1.19, 3.01, 1.42, -0.02, 1.49, 3.05, 1.47, -0.01, 1.45, 3.07, 1.44, -0.02, 1.6, 2.89, 1.26, -0.06, 1.19, 3.01, 1.43, -0.02, 1.49, 3.05, 1.47, -0.01, 1.46, 3.07, 1.44, -0.02, 1.59, 2.88, 1.09, -0.06, 1.18, 3.01, 1.42, -0.02, 1.49, 3.05, 1.47, -0.01, 1.45, 3.07, 1.42, -0.02, 1.6, 3.09, 1.28], "structure": {"cell_A": [[-1.548, 8.045, 0.0], [-6.193, -5.363, 0.0], [0.0, 0.0, 38.4]], "symbols": "Ga Ta C Ta Ga Ta C Ta Ga Ta C Ta Ga Ta C Ta Ga Ta C Ta Ga Ta C Ta Ga Ta C Ta Ga Ta C Ta Ga Ta C Ta Ga Ta C Ta Ga Ta C Ta Ga Ta C Ta Ga Ta C Ta Ga Ta C Ta Si Co Fe Co Si Co Fe Co Si Co Fe Co Si Co Fe Co Si Co Fe Co Si Co Fe Co Si Co Fe Co Si Co Fe Co Si Co Fe Co Si Co Fe Co Si Co Fe Co Si Co Fe Co Si Co Fe Co Si Co Fe Co Si Co Fe Co Si Co Fe Co", "substrate_atoms": 56, "positions_from_the_learned_potential_A": [[-4.64, -0.89, 6.75], [-3.1, -1.78, 8.88], [-4.64, -2.68, 10.11], [-4.64, -0.89, 11.37], [-3.1, -1.79, 13.52], [-4.65, -0.84, 15.65], [-4.64, -2.68, 16.77], [-3.17, -1.76, 18.03], [-6.19, 1.79, 6.75], [-4.64, 0.9, 8.88], [-6.19, 0.0, 10.11], [-6.19, 1.79, 11.37], [-4.64, 0.89, 13.52], [-6.21, 1.76, 15.7], [-6.23, 0.01, 16.96], [-4.68, 0.89, 18.22], [-3.09, 1.79, 6.75], [-1.55, 0.9, 8.88], [-3.09, 0.0, 10.11], [-3.1, 1.79, 11.37], [-1.55, 0.89, 13.52], [-3.1, 1.79, 15.69], [-3.09, 0.05, 16.93], [-1.52, 0.87, 18.23], [-4.64, 4.47, 6.75], [-3.1, 3.58, 8.88], [-4.64, 2.68, 10.11], [-4.64, 4.47, 11.37], [-3.1, 3.58, 13.52], [-4.6, 4.46, 15.65], [-4.61, 2.65, 16.93], [-3.08, 3.61, 18.23], [-6.19, -3.58, 6.75], [-6.19, 3.58, 8.88], [-6.19, -5.36, 10.11], [-6.19, -3.57, 11.37], [-6.19, 3.58, 13.52], [-6.23, -3.6, 15.65], [-7.73, 2.66, 16.96], [-6.13, 3.64, 18.02], [-1.55, 4.47, 6.75], [-6.19, -1.78, 8.88], [-1.55, 2.68, 10.11], [-1.55, 4.47, 11.37], [-6.19, -1.79, 13.52], [-1.57, 4.5, 15.7], [-1.6, 2.66, 16.93], [-6.18, -1.87, 18.02], [-1.55, -0.89, 6.75], [-1.55, 6.26, 8.88], [-3.09, 5.37, 10.11], [-1.55, -0.89, 11.37], [-1.55, 6.26, 13.52], [-1.52, -0.89, 15.7], [-3.08, 5.39, 16.96], [-1.55, 6.26, 18.39], [-6.19, -0.91, 31.65], [-1.54, 6.24, 30.87], [-2.32, 4.01, 30.1], [-6.19, -0.91, 29.33], [-1.54, 6.24, 28.55], [-2.32, 4.01, 27.78], [-6.19, -0.91, 27.01], [-1.54, 6.24, 26.23], [-2.32, 4.01, 25.46], [-6.19, -0.91, 24.68], [-1.54, 6.24, 23.91], [-2.32, 4.01, 23.14], [-6.19, -0.91, 22.36], [-1.54, 6.24, 21.59], [-2.32, 4.01, 20.82], [-6.19, -0.91, 20.04], [-6.96, 3.11, 31.65], [-0.77, 2.22, 30.87], [-1.54, -0.01, 30.1], [-6.96, 3.11, 29.33], [-0.77, 2.22, 28.55], [-1.54, -0.01, 27.78], [-6.96, 3.11, 27.01], [-0.77, 2.22, 26.23], [-1.54, -0.01, 25.46], [-6.96, 3.11, 24.68], [-0.77, 2.22, 23.91], [-1.54, -0.01, 23.14], [-6.96, 3.11, 22.36], [-0.77, 2.22, 21.59], [-1.54, -0.01, 20.82], [-6.96, 3.11, 20.04], [-3.09, 1.77, 31.65], [-4.64, 3.56, 30.87], [-5.41, 1.33, 30.1], [-3.09, 1.77, 29.33], [-4.64, 3.56, 28.55], [-5.41, 1.33, 27.78], [-3.09, 1.77, 27.01], [-4.64, 3.56, 26.23], [-5.41, 1.33, 25.46], [-3.09, 1.77, 24.68], [-4.64, 3.56, 23.91], [-5.41, 1.33, 23.14], [-3.09, 1.77, 22.36], [-4.64, 3.56, 21.59], [-5.41, 1.33, 20.82], [-3.09, 1.77, 20.04], [-3.87, 5.8, 31.65], [-3.87, -0.46, 30.87], [-4.64, -2.7, 30.1], [-3.87, 5.8, 29.33], [-3.87, -0.46, 28.55], [-4.64, -2.7, 27.78], [-3.87, 5.8, 27.01], [-3.87, -0.46, 26.23], [-4.64, -2.7, 25.46], [-3.87, 5.8, 24.68], [-3.87, -0.46, 23.91], [-4.64, -2.7, 23.14], [-3.87, 5.8, 22.36], [-3.87, -0.46, 21.59], [-4.64, -2.7, 20.82], [-3.87, 5.8, 20.04]], "relaxed_positions_A": [[-4.64, -0.89, 6.75], [-3.1, -1.78, 8.88], [-4.64, -2.68, 10.11], [-4.64, -0.89, 11.37], [-3.1, -1.79, 13.52], [-4.64, -0.88, 15.66], [-4.64, -2.68, 16.85], [-3.13, -1.76, 18.1], [-6.19, 1.79, 6.75], [-4.64, 0.9, 8.88], [-6.19, 0.0, 10.11], [-6.19, 1.79, 11.37], [-4.64, 0.89, 13.52], [-6.2, 1.77, 15.71], [-6.22, -0.0, 16.95], [-4.64, 0.88, 18.18], [-3.09, 1.79, 6.75], [-1.55, 0.9, 8.88], [-3.09, 0.0, 10.11], [-3.1, 1.79, 11.37], [-1.55, 0.89, 13.52], [-3.09, 1.79, 15.69], [-3.08, 0.03, 16.92], [-1.54, 0.91, 18.2], [-4.64, 4.47, 6.75], [-3.1, 3.58, 8.88], [-4.64, 2.68, 10.11], [-4.64, 4.47, 11.37], [-3.1, 3.58, 13.52], [-4.63, 4.46, 15.67], [-4.63, 2.66, 16.93], [-3.11, 3.58, 18.19], [-6.19, -3.58, 6.75], [-6.19, 3.58, 8.88], [-6.19, -5.36, 10.11], [-6.19, -3.57, 11.37], [-6.19, 3.58, 13.52], [-6.21, -3.58, 15.67], [-7.72, 2.67, 16.95], [-6.16, 3.61, 18.1], [-1.55, 4.47, 6.75], [-6.19, -1.78, 8.88], [-1.55, 2.68, 10.11], [-1.55, 4.47, 11.37], [-6.19, -1.79, 13.52], [-1.57, 4.49, 15.71], [-1.58, 2.68, 16.92], [-6.19, -1.82, 18.1], [-1.55, -0.89, 6.75], [-1.55, 6.26, 8.88], [-3.09, 5.37, 10.11], [-1.55, -0.89, 11.37], [-1.55, 6.26, 13.52], [-1.52, -0.89, 15.71], [-3.09, 5.39, 16.95], [-1.55, 6.26, 18.39], [-6.19, -0.9, 31.62], [-1.55, 6.25, 30.85], [-2.32, 4.01, 30.07], [-6.19, -0.9, 29.3], [-1.55, 6.25, 28.53], [-2.32, 4.01, 27.75], [-6.19, -0.9, 26.98], [-1.55, 6.25, 26.21], [-2.32, 4.01, 25.43], [-6.18, -0.91, 24.62], [-1.55, 6.25, 23.81], [-2.32, 4.02, 23.07], [-6.21, -0.95, 22.32], [-1.55, 6.25, 21.45], [-2.12, 3.95, 20.64], [-6.08, -0.64, 20.1], [-6.97, 3.12, 31.62], [-0.77, 2.23, 30.85], [-1.55, -0.01, 30.07], [-6.97, 3.12, 29.3], [-0.77, 2.23, 28.53], [-1.55, -0.01, 27.75], [-6.97, 3.12, 26.98], [-0.77, 2.23, 26.21], [-1.55, -0.01, 25.43], [-6.97, 3.13, 24.62], [-0.78, 2.22, 23.79], [-1.54, -0.01, 23.07], [-6.91, 3.13, 22.32], [-0.75, 2.15, 21.43], [-1.7, -0.15, 20.63], [-7.25, 3.09, 20.11], [-3.1, 1.78, 31.62], [-4.64, 3.57, 30.85], [-5.42, 1.33, 30.07], [-3.1, 1.78, 29.3], [-4.64, 3.57, 28.53], [-5.42, 1.33, 27.75], [-3.1, 1.78, 26.98], [-4.64, 3.57, 26.21], [-5.42, 1.33, 25.43], [-3.1, 1.78, 24.61], [-4.64, 3.57, 23.79], [-5.42, 1.33, 23.07], [-3.1, 1.79, 22.27], [-4.59, 3.63, 21.43], [-5.47, 1.54, 20.64], [-3.1, 1.78, 20.03], [-3.87, 5.8, 31.62], [-3.87, -0.45, 30.85], [-4.64, -2.69, 30.07], [-3.87, 5.8, 29.3], [-3.87, -0.45, 28.53], [-4.64, -2.69, 27.75], [-3.87, 5.8, 26.98], [-3.87, -0.45, 26.21], [-4.64, -2.69, 25.43], [-3.88, 5.79, 24.62], [-3.87, -0.45, 23.79], [-4.64, -2.69, 23.05], [-3.9, 5.85, 22.32], [-3.95, -0.43, 21.43], [-4.65, -2.68, 20.53], [-3.7, 5.58, 20.11]], "largest_force_eV_per_A": 0.144}, "notes_on_the_results": {"warnings": ["Relaxation hadn't settled in the joined cell (0.14 eV/Å)."]}, "run_times": ["structure search with the learned potential PET-MAD and D3 (120 atoms): 229 s on 16 vCPUs (AMD EPYC).", "r²SCAN+rVV10 relaxation of a slab in our DFT code, 7 runs (120 atoms): 4,070 to 9,985 s each on 16 vCPUs (Intel Xeon).", "r²SCAN+rVV10 single point of a slab in our DFT code, 3 runs (120 atoms): 374 to 1,316 s each on 60 vCPUs (AMD EPYC, Intel Xeon).", "r²SCAN+rVV10 relaxation of a slab in our DFT code, 5 runs (56 to 120 atoms): 129 to 2,316 s each on 16 vCPUs (Intel Xeon).", "r²SCAN+rVV10 single point of a slab in our DFT code, 4 runs (56 to 64 atoms): 55 to 783 s each on 16 vCPUs (Intel Xeon)."]}